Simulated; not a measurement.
{"material": "amorphous Co₇₂B₁₂P₁₁Cr₅", "nominal_atomic_percent": {"B": 12.0, "Co": 72.0, "Cr": 5.0, "P": 11.0}, "how_its_cells_were_made": "The learned potential PET-OMat-S 1.0 cooled 4 melts of about 100 atoms (starting temperature 2400 to 2600 K) at 66 to 71 K/ps, with its pressure corrected to DFT's, to 45% of their starting temperature, and then to 300 K in a few ps. VASP, in r²SCAN at one k-point, with collinear spin from a ferromagnetic start, then relaxed each glass's atoms and volume at 0 K. So fast a quench leaves more disorder than a real glass has, and the composition may really crystallise or unmix.", "cell": "Number 3 of 4. One cell's values scatter about the glass's.", "atoms_in_the_cell": {"B": 12, "Co": 71, "Cr": 5, "P": 11}, "structure": {"method": "A learned potential's quench, relaxed in r²SCAN by VASP.", "cubic_cell_side_angstrom": 10.077, "positions_angstrom": {"B": [[7.42, 0.81, 6.77], [5.66, 9.78, 4.01], [0.56, 2.8, 6.41], [4.86, 3.16, 5.23], [5.62, 3.17, 8.24], [5.11, 2.15, 0.87], [8.24, 3.85, 2.85], [1.18, 7.88, 4.37], [8.0, 4.55, 5.71], [9.43, 2.67, 7.81], [9.79, 1.12, 1.7], [5.08, 4.61, 3.19]], "Co": [[7.39, 9.99, 2.66], [4.43, 2.72, 3.38], [9.61, 4.64, 6.99], [6.58, 3.41, 10.01], [5.69, 4.84, 6.23], [6.84, 8.24, 4.73], [1.96, 9.5, 5.19], [6.74, 5.09, 2.07], [4.15, 0.48, 0.05], [4.02, 1.23, 5.43], [5.6, 6.88, 0.48], [0.42, 1.33, 5.05], [3.8, 3.39, 7.03], [7.45, 8.26, 9.69], [5.26, 7.4, 6.45], [2.13, 1.33, 7.0], [9.8, 3.75, 4.64], [6.58, 2.54, 2.23], [2.46, 8.42, 2.82], [2.61, 5.02, 8.81], [0.11, 7.21, 2.71], [5.05, 0.59, 2.32], [5.77, 9.88, 6.11], [5.84, 6.2, 4.23], [9.19, 5.09, 1.45], [6.77, 0.84, 0.41], [9.06, 3.84, 9.39], [1.05, 3.55, 0.74], [9.88, 8.82, 8.71], [9.2, 9.39, 1.02], [8.24, 0.12, 5.08], [7.63, 2.03, 8.4], [8.68, 1.88, 3.5], [9.9, 1.44, 9.64], [6.81, 3.79, 4.31], [1.79, 4.64, 6.31], [1.53, 0.36, 1.15], [8.35, 2.54, 6.05], [4.71, 4.15, 1.26], [0.9, 2.37, 2.81], [5.39, 9.06, 8.51], [1.68, 6.11, 1.09], [3.95, 2.93, 9.38], [3.82, 7.3, 8.47], [3.74, 4.86, 4.75], [3.5, 8.2, 0.74], [9.56, 7.09, 0.23], [6.04, 2.31, 6.56], [2.3, 2.87, 4.86], [8.92, 6.66, 8.07], [3.61, 9.18, 6.88], [6.37, 1.49, 4.36], [1.25, 3.17, 8.33], [2.69, 4.18, 2.61], [7.34, 4.34, 7.77], [0.32, 6.15, 5.29], [5.49, 8.16, 2.7], [5.14, 5.1, 8.79], [4.12, 6.3, 2.51], [4.13, 8.62, 4.57], [2.34, 9.39, 9.0], [7.69, 7.31, 1.85], [7.57, 8.76, 7.19], [7.62, 6.44, 6.15], [2.14, 6.23, 3.7], [3.1, 2.2, 1.45], [4.48, 1.11, 7.87], [2.66, 7.15, 5.78], [8.68, 2.69, 1.26], [7.53, 5.71, 9.93], [9.51, 0.73, 7.2]], "Cr": [[1.34, 7.0, 7.81], [0.32, 9.81, 3.27], [2.72, 0.8, 3.38], [8.37, 5.81, 3.86], [9.7, 8.34, 5.85]], "P": [[8.21, 0.06, 8.98], [2.19, 1.52, 9.43], [5.65, 9.07, 0.78], [1.19, 9.44, 7.19], [8.62, 8.38, 3.56], [3.71, 5.65, 6.97], [0.6, 4.88, 3.0], [3.69, 5.9, 0.34], [6.56, 6.8, 8.18], [1.22, 8.36, 0.6], [0.51, 5.33, 9.34]]}}, "density": {"method": "The volume that VASP's r²SCAN gave after the learned potential's quench.", "known_error": "Against 31 measured amorphous metals it was 3% high on average, and its root-mean-square error in a change was 9%.", "g_per_cm3": 7.98}}